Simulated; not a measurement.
{"formula": "Pd4Au4Bi", "space_group": "I4/mmm", "property": "electric field gradients and quadrupole couplings", "method": {"name": "r²SCAN", "program": "our DFT code", "known_error": "These runs use's own PAW data, which differ from the ground state's."}, "notes": ["Spin–orbit coupling is left out, which can move the gradients at and beside Au and Bi. In our tests it moved some heavy elements' by next to nothing, and Bi's in Bi₂Se₃ by over half."], "caution": "Some of these results are doubtful; see the notes after them.", "values": {"sites": {"Pd": {"Vzz_1e21_V_per_m2": -3.94, "asymmetry": 0.07, "isotope": "105Pd", "quadrupole_coupling_size_MHz": 62.9, "highest_NQR_line_MHz": 18.8}, "Au": {"Vzz_1e21_V_per_m2": 8.92, "asymmetry": 0.13, "isotope": "197Au", "quadrupole_coupling_size_MHz": 118, "highest_NQR_line_MHz": 59.2}, "Bi": {"Vzz_1e21_V_per_m2": -22.2, "asymmetry": 0.0, "Vzz_axis": "along c", "isotope": "209Bi", "quadrupole_coupling_size_MHz": 226, "highest_NQR_line_MHz": 37.7}}}, "structure": {"cell": {"a": 8.763, "c": 4.023}, "sites": [["Pd", "8h", 0.3313, 0.3313, 0], ["Au", "8i", 0.3357, 0, 0], ["Bi", "2a", 0, 0, 0]], "relaxed_in": "r²SCAN", "starting_structure": "a calculated one from the Alexandria database"}, "ground_state": {"method": "r²SCAN", "program": "our DFT code", "energy_above_hull_meV_per_atom": 40, "magnetic_order": "none"}, "notes_on_the_results": {"notes": ["The gradients are for atoms at rest. Vzz is the tensor's principal value of largest size. A coupling is the size of eQVzz/h, for the isotope's tabulated quadrupole moment Q (Stone, IAEA, INDC(NDS)-0833, 2021, and for Bi arXiv:2503.19488).", "By Löwdin's projections in our DFT code, Bi's p orbital along the axis of Vzz holds 1.04 electrons, and the two across it 1.01 each on average. These counts move charge from anions to cations, so they compare only between sites with like neighbours, and to about 0.03 electron. In our tests an imbalance of under 0.2 electron followed the gradient poorly.", "The gradient at Pd is what is left of large parts that cancel. In our repeats of gradients over 0.3 × 10²¹ V/m² that passed our other checks, our DFT code's and VASP's sizes differed by over a quarter at 3 of 36 sites of Pd.", "The gradient at Au is less sure than the known error says. Those of linear gold(I) were 11 to 38% too small, and those of square-planar gold(III) up to 1.9 mm/s off, most of all where the measured one is near zero.", "At Pd and Au, a coarser mesh of k-points may change the gradient by up to a quarter, or by 0.04 × 10²¹ V/m² where it is small."]}, "run_times": {"this_property": ["Our DFT code, r²SCAN single point with electric field gradients (9 atoms, 2,560 k-points): 3.1 min on 4 vCPUs (Intel Xeon).", "Our DFT code, r²SCAN single point with electric field gradients on a coarser k-mesh as a check (9 atoms, 1,296 k-points): 95 s on 4 vCPUs (Intel Xeon).", "Our DFT code, r²SCAN single point (9 atoms, 648 k-points): 25 s on 4 vCPUs (AMD EPYC).", "Together these used 20 vCPU-minutes."]}}